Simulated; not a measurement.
{"formula": "RbC8", "space_group": "Fddd", "property": "relaxed structure and ground state", "method": {"name": "B3LYP", "program": "dft", "in_general": "The crystal is relaxed with density functional theory in a plane-wave PAW code, using B3LYP, a hybrid functional that was fitted to molecules, with a fifth of exact exchange, with spin. DFT starts from a learned potential's guess (PET-MAD or PET-OMat) where that lies near the starting structure, and from the starting structure too where the guess goes far. A few collinear magnetic orders are tried wherever a moment survives, and the relaxation keeps the starting symmetry unless such an order lowers it. All this is at 0 K, for perfectly ordered crystals, without zero-point energy, spin–orbit coupling, a Hubbard U or long-range dispersion forces. Here r²SCAN relaxes each crystal first and searches its magnetic orders. B3LYP then relaxes it again on a coarser k-mesh, and its energy is corrected to the usual mesh by the change that r²SCAN shows between the two. In HSE06, where we tested it, that leaves an error of about 2 meV per atom in an insulator, and up to 20 in a metal. Where both functionals give a crystal no moments and a gap of over 0.15 eV, and r²SCAN shows that the coarser mesh displaces its structure, that is corrected in the same way."}, "notes": ["B3LYP began from r²SCAN's result, and ran on a coarser k-mesh. Its energy is corrected to the usual mesh by the change that r²SCAN shows between the two, which in a metal leaves it uncertain by 5 to 20 meV per atom."], "values": {"volume_Å3_per_atom": 13.77, "density_g_per_cm3": 2.43, "formation_energy_eV_per_atom": -0.023, "band_gap_eV": 0.0, "magnetic_order": "none"}, "structure": {"origin_choice": 2, "cell": {"a": 4.955, "b": 8.578, "c": 23.33}, "sites": [["Rb", "8a", 0.125, 0.125, 0.125], ["C", "32h", 0.1244, 0.2919, 0], ["C", "32h", 0.1244, 0.2919, 0.5008]], "relaxed_in": "B3LYP", "starting_structure": "a calculated one from the Alexandria database", "before_relaxation": {"space_group": "Fddd", "origin_choice": 2, "cell": {"a": 4.96, "b": 8.593, "c": 22.802}, "sites": [["Rb", "8a", 0.125, 0.125, 0.125], ["C", "32h", 0.125, 0.2916, 0], ["C", "32h", 0.1249, 0.2917, 0.501]]}}, "notes_on_the_results": {"notes": ["Relaxed RbC₈: space group Fddd, 18 atoms in the primitive cell, 13.77 Å³ per atom, 2.43 g/cm³", "Neighbours: Rb has 12 C (8 at 3.25 and 4 at 3.26 Å). C1 has 3 C (2 at 1.43 and 1 at 1.44 Å) and 2 Rb at 3.25 Å. C2 has 3 C (2 at 1.43 and 1 at 1.44 Å) and 1 Rb at 3.26 Å.", "Formation energy: −0.023 eV per atom, from bcc Rb (space group Im-3m) and graphite (space group P6_3/mmc).", "Magnetism: no moments.", "r²SCAN had relaxed the crystal to 13.35 Å³ per atom.", "Band gap (B3LYP): none, so it is a metal."]}, "run_times": {"this_calculation": ["The learned potential PET-MAD, first guess at the structure, which DFT may not use (18 atoms): 13 s on 4 vCPUs (AMD EPYC).", "r²SCAN single point, 3 runs (18 atoms): from 6 s (75 k-points) to 10 s (36 k-points, spin-polarised) on 4 vCPUs (AMD EPYC), summing to 23 s.", "r²SCAN single point, 3 runs (18 atoms): from 7 s to 10 s (both of those: 400 k-points) on 16 vCPUs, summing to 25 s.", "r²SCAN relaxation (18 atoms, 243 k-points, 7 steps): 11 s on 16 vCPUs (Intel Xeon).", "B3LYP relaxation (18 atoms, 75 k-points, 5 steps): 4.3 min on 16 vCPUs (Intel Xeon).", "Together these used 82 vCPU-minutes."]}}